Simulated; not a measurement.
{"series": "Pd in the voids of amorphous equal alloys of Zr", "what_changes": "the other metal", "about": "These values are gathered from the members' own records, and the series may have further members that aren't given here. A pair of members is compared in the methods that have both. The methods disagree on it if two put it in opposite orders, each by more than any stated margin, and it's otherwise too close to tell if one is within that margin. Signs are counted likewise. A percentage is null where the mean size is within the margin. Agreement between methods doesn't show that they're right.", "quantities": [{"quantity": "the mean solution energy of an extra atom that was put into a void, against its element, in eV", "methods_and_checks": ["Plane-wave PAW DFT, on paths that a learned potential proposed, in cells of 100 to 120 atoms that learned potentials quenched. The other methods are single points on them, and PBEsol's and RPBE's are scaled to their own volumes. This missed its check. In 16 scored cases in glasses of metals alone, the main method's mean barrier was on average 48% from the measured activation energy of diffusion (Hahn et al., 1987; Dörner and Mehrer, 1991; Sharma et al., 1994; Faupel et al., 2003; Rigoni et al., 2024), and too low in all, where our mark was 20%. So these single hops' barriers and rates shouldn't be taken for those of long-range diffusion. Changes between guests in one glass were off by a mean of 0.18 eV, or 65% of their measured size, and 8 of the 8 over 0.3 eV had the right sign. Ag's mean barrier in CuZr was 32% over a doubtful measurement that we had set aside beforehand. No solution energy was checked. Sites differ, so in nitrides and carbides a case's mean solution energy has a standard error of about 0.24 eV (34% of its typical size), and its mean barrier one of 0.23 eV (18%). In other hosts those are 0.16 eV (26%) and 0.18 eV (16%)."], "members": [{"member": "amorphous Co₅₀Zr₅₀"}, {"member": "amorphous Ni₅₀Zr₅₀", "note": "In 3 of 6 places it took a host atom's site.", "r²SCAN": -0.91, "PBEsol": -0.9, "RPBE": -0.84}, {"member": "amorphous Cu₅₀Zr₅₀", "note": "In 1 of 6 places it took a host atom's site. Its record has doubts on 2 of 6 places.", "r²SCAN": -0.86, "PBEsol": -0.81, "RPBE": -0.8}, {"member": "amorphous Ru₅₀Zr₅₀", "note": "In 2 of 6 places it took a host atom's site.", "r²SCAN": -0.62, "PBEsol": -0.73, "RPBE": -0.65}]}, {"quantity": "the mean barrier of the lowest single hop that was found from where it came to rest, in eV", "methods_and_checks": ["Plane-wave PAW DFT, on paths that a learned potential proposed, in cells of 100 to 120 atoms that learned potentials quenched. The other methods are single points on them, and PBEsol's and RPBE's are scaled to their own volumes. This missed its check. In 16 scored cases in glasses of metals alone, the main method's mean barrier was on average 48% from the measured activation energy of diffusion (Hahn et al., 1987; Dörner and Mehrer, 1991; Sharma et al., 1994; Faupel et al., 2003; Rigoni et al., 2024), and too low in all, where our mark was 20%. So these single hops' barriers and rates shouldn't be taken for those of long-range diffusion. Changes between guests in one glass were off by a mean of 0.18 eV, or 65% of their measured size, and 8 of the 8 over 0.3 eV had the right sign. Ag's mean barrier in CuZr was 32% over a doubtful measurement that we had set aside beforehand. No solution energy was checked. Sites differ, so in nitrides and carbides a case's mean solution energy has a standard error of about 0.24 eV (34% of its typical size), and its mean barrier one of 0.23 eV (18%). In other hosts those are 0.16 eV (26%) and 0.18 eV (16%)."], "members": [{"member": "amorphous Co₅₀Zr₅₀"}, {"member": "amorphous Ni₅₀Zr₅₀", "note": "In 3 of 6 places it took a host atom's site.", "r²SCAN": 1.07, "PBEsol": 1.07, "RPBE": 0.99}, {"member": "amorphous Cu₅₀Zr₅₀", "note": "In 1 of 6 places it took a host atom's site. Its record has doubts on 2 of 6 places.", "r²SCAN": 0.76, "PBEsol": 0.77, "RPBE": 0.71}, {"member": "amorphous Ru₅₀Zr₅₀", "note": "5 of 6 places gave a value. In 2 of 6 places it took a host atom's site.", "r²SCAN": 1.01, "PBEsol": 1.01, "RPBE": 0.93}]}, {"quantity": "the mean energy at that hop's top, against the guest's element, in eV", "methods_and_checks": ["Plane-wave PAW DFT, on paths that a learned potential proposed, in cells of 100 to 120 atoms that learned potentials quenched. The other methods are single points on them, and PBEsol's and RPBE's are scaled to their own volumes. This missed its check. In 16 scored cases in glasses of metals alone, the main method's mean barrier was on average 48% from the measured activation energy of diffusion (Hahn et al., 1987; Dörner and Mehrer, 1991; Sharma et al., 1994; Faupel et al., 2003; Rigoni et al., 2024), and too low in all, where our mark was 20%. So these single hops' barriers and rates shouldn't be taken for those of long-range diffusion. Changes between guests in one glass were off by a mean of 0.18 eV, or 65% of their measured size, and 8 of the 8 over 0.3 eV had the right sign. Ag's mean barrier in CuZr was 32% over a doubtful measurement that we had set aside beforehand. No solution energy was checked. Sites differ, so in nitrides and carbides a case's mean solution energy has a standard error of about 0.24 eV (34% of its typical size), and its mean barrier one of 0.23 eV (18%). In other hosts those are 0.16 eV (26%) and 0.18 eV (16%)."], "members": [{"member": "amorphous Co₅₀Zr₅₀"}, {"member": "amorphous Ni₅₀Zr₅₀", "note": "In 3 of 6 places it took a host atom's site.", "r²SCAN": 0.15, "PBEsol": 0.17, "RPBE": 0.15}, {"member": "amorphous Cu₅₀Zr₅₀", "note": "In 1 of 6 places it took a host atom's site. Its record has doubts on 2 of 6 places.", "r²SCAN": -0.1, "PBEsol": -0.03, "RPBE": -0.09}, {"member": "amorphous Ru₅₀Zr₅₀", "note": "5 of 6 places gave a value. In 2 of 6 places it took a host atom's site.", "r²SCAN": 0.35, "PBEsol": 0.27, "RPBE": 0.25}]}]}